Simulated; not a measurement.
{"formula": "KCrP2S7", "space_group": "C2", "property": "altermagnetism and spin splitting", "method": {"name": "r²SCAN", "program": "dft", "known_error": "Its classing of a given order agreed with a second analysis for all 137 antiferromagnets in our tests, so it is as sure as the calculated order and structure."}, "notes": ["The remaining notes are on the crystal's structure and ground state.", "r²SCAN can choose the wrong magnetic order, or give one to a crystal that really has none."], "caution": "The crystal's structure or ground state is in some doubt; see the notes after the results.", "structure": {"cell": {"a": 8.581, "b": 9.698, "c": 6.406, "beta": 97.12}, "sites": [["K", "2a", 0, 0, 0], ["Cr", "2b", 0, 0.3949, 0.5], ["P", "4c", 0.2028, 0.7406, 0.5777], ["S", "2b", 0, 0.8685, 0.5], ["S", "4c", 0.1476, 0.5666, 0.7236], ["S", "4c", 0.1629, 0.3664, 0.2215], ["S", "4c", 0.1794, 0.2249, 0.6754]], "relaxed_in": "r²SCAN", "starting_structure": "a measured one from the Crystallography Open Database"}, "values": {"is_altermagnet": false, "largest_spin_moment_within_a_sphere_μB": 2.72}, "ground_state": {"method": "r²SCAN", "program": "dft", "energy_above_hull_meV_per_atom": 0, "magnetic_order": "antiferromagnetic"}, "notes_on_the_results": {"notes": ["In the calculated order, spins are parallel out to 6.41 Å, and opposed in all of the Cr–Cr pairs at 6.47 Å and in none at 8.58 Å. The real crystal's pattern can be another.", "It isn't an altermagnet, since a translation takes one spin's atoms to the other's, which makes the two spins' bands the same at every k-point. None of the orders that were searched is one.", "The remaining notes are on the crystal's structure and ground state.", "Without a U, the gap in r²SCAN of a compound with moments on an open d shell can be several times too narrow."]}}